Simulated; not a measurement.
{"formula": "Na2Ga2GeS6", "space_group": "Fdd2", "property": "the band gap in LAK, TASK, mTASK or HLE17, semilocal stand-ins for a hybrid", "method": {"name": "a meta-GGA made for gaps, starting from the crystal as relaxed in r²SCAN", "program": "VASP 6.6.1", "settings": {"functional": "TASK"}, "run_in": "TASK", "in_general": "Each meta-GGA is self-consistent on the ground state's structure and magnetic order, without spin–orbit coupling. Against measured gaps, our mean signed errors for s–p semiconductors and for insulators over 4.5 eV were: TASK +0.1 and −0.5 eV, mTASK +0.4 and +0.5, LAK −0.2 and −2.4, HLE17 −0.3 and −1.7, and r²SCAN −0.6 and −2.5. All were low for oxides with empty d shells, and TASK averaged −0.7 in oxides and fluorides. VASP gives the levels, and our own scripts find the band edges. Any check in GPAW calls Libxc through a wrapper of our own for LAK and HLE17, and makes some of its PAW files afresh."}, "structure": {"cell": {"a": 12.588, "b": 22.667, "c": 7.322}, "sites": [["Na", "16b", 0.0834, 0.2049, 0], ["Ga", "16b", 0.1092, 0.1171, 0.538], ["Ge", "8a", 0, 0, 0.2536], ["S", "16b", 0.0502, 0.4251, 0.5806], ["S", "16b", 0.0643, 0.3612, 0.0689], ["S", "16b", 0.1109, 0.2735, 0.6763]], "relaxed_in": "r²SCAN", "starting_structure": "a measured one from the Crystallography Open Database"}, "values": {"band_gap_in_TASK_in_eV": 3.91, "excess_of_the_least_direct_gap_over_the_band_gap_in_TASK_in_eV": 0.14}, "notes_on_the_results": {"notes": ["Band gap in TASK, by VASP, on the structure that r²SCAN gave: 3.91 eV, indirect, from Γ to a point near k = (0, 0, 0.41). The least direct gap is 4.06 eV, at a point near k = (0, 0, 0.41). Here k is in the reciprocal axes of the conventional cell.", "Band gap in r²SCAN itself, by our DFT code in the ground state: 3.25 eV, direct, at Γ."]}, "run_times": {"this_calculation": ["VASP, TASK ground state and band-edge search (22 atoms, 21 k-points): 15 min on 16 vCPUs (Intel Xeon)."]}}